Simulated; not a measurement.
{"formula": "TaTe2", "space_group": "P6_3/mmc", "property": "band gap", "method": {"name": "HSE06, without phonons or spin–orbit coupling", "program": "dft", "known_error": "In our tests HSE06 left no gap in two magnets that are measured to have one of about 1 eV or more."}, "notes": ["The calculation keeps the crystal's symmetry, so it could miss a gap that needs orbitals or charges to order, or atoms to pair.", "Spin–orbit coupling, which is left out, can open a gap in a partly filled 4d or 5d shell.", "An atomic sphere holds only a third to three quarters of a 4d or 5d ion's spin.", "The remaining notes are on the crystal's structure and ground state.", "The magnetic orders were compared without spin–orbit coupling, which is strong on Ta, and can change which is lowest.", "r²SCAN+rVV10 can give a metal moments that are too large, or that the real one lacks, and can choose the wrong order."], "values": {"band_gap_eV": 0.0, "sizes_of_the_largest_moments_within_atomic_spheres_μB": {"Ta": 0.47}}, "measured": ["Measured on TaTe2 (C2/m): band gap 0 eV (metallic, no gap)."], "structure": {"cell": {"a": 3.696, "c": 27.63}, "sites": [["Ta", "2a", 0, 0, 0], ["Ta", "2b", 0, 0, 0.25], ["Te", "4f", "1/3", "2/3", 0.0651], ["Te", "4f", "1/3", "2/3", 0.6847]], "relaxed_in": "r²SCAN+rVV10", "starting_structure": "a calculated one from the Alexandria database"}, "ground_state": {"method": "r²SCAN+rVV10", "program": "dft", "energy_above_hull_meV_per_atom": 27, "band_gap_eV": 0.0, "band_gap_with_spin_orbit_eV": 0.0, "magnetic_order": "antiferromagnetic"}, "notes_on_the_results": {"notes": ["The remaining notes are on the crystal's structure and ground state.", "The crystal lies 27 meV per atom above another structure of this formula, one from the Materials Project in space group C2/m."]}, "run_times": {"this_property": ["HSE06 single point with band energies, 2 runs (48 atoms, 6 k-points, bands at 3 k-points, spin-polarised): 6.2 to 7.9 min each on 32 vCPUs (Intel Xeon).", "PBEsol+U single point, 5 runs (48 atoms, 4 k-points, spin-polarised): 38 s to 1.9 min each on 4 vCPUs (Intel Xeon), summing to 5.7 min.", "PBEsol+U search for the lowest filling of the orbitals (48 atoms, 4 k-points, spin-polarised, light settings): 53 min on 16 vCPUs (Intel Xeon).", "Together these used 22 vCPU-hours."]}}